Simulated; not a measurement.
{"formula": "Sc2SbS", "space_group": "Pnma", "property": "plasma frequency and Fermi velocity", "method": {"name": "r²SCAN", "program": "The DFT code and BoltzTraP2 26.3.1", "known_error": "In our tests on 28 metals, its plasma frequencies missed the measured ones by 13% in the median and were mostly too high, most of all in the magnets Fe and FeSn, at 1.7 and 2.6 times the measured."}, "notes": ["BoltzTraP2 interpolated the bands from 720 irreducible k-points. The sums over the Fermi surface are at 300 K, without spin–orbit coupling. The plasma frequency is Drude's, unscreened. All electrons are taken to have one mean free path λ, which isn't calculated. Correlations that make electrons heavier are left out."], "values": {"plasma_frequency_eV": 2.25, "rms_fermi_velocity_1e5_m_per_s": 3.47, "resistivity_times_mean_free_path_1e-16_ohm_m2": 35.0, "lowest_plasma_frequency_eV": 1.48, "highest_plasma_frequency_eV": 2.55, "resistivity_times_mean_free_path_along_best_axis_1e-16_ohm_m2": 26.3, "resistivity_times_mean_free_path_along_worst_axis_1e-16_ohm_m2": 78.6}, "structure": {"cell": {"a": 6.696, "b": 3.995, "c": 13.206}, "sites": [["Sc", "4c", 0.1611, 0.25, 0.2432], ["Sc", "4c", 0.2381, 0.25, 0.5052], ["Sb", "4c", 0.0932, 0.25, 0.8586], ["S", "4c", 0.4185, 0.25, 0.1033]], "relaxed_in": "r²SCAN", "starting_structure": "a calculated one from the Open Quantum Materials Database"}, "ground_state": {"method": "r²SCAN", "program": "dft", "energy_above_hull_meV_per_atom": 0, "magnetic_order": "none"}, "notes_on_the_results": {"notes": ["The plasma frequency is 2.55 eV along a, 2.55 along b and 1.48 along c, with a root mean square of 2.25.", "The resistivity times λ is 26.3 × 10⁻¹⁶ Ω m² along b, 28.6 along a and 78.6 along c, with a harmonic mean of 35.0."]}, "run_times": {"this_property": ["r²SCAN single point with band energies, 7 runs (16 atoms, 150 k-points): from 10 s (bands at 50 k-points) to 42 s (bands at 720 k-points) on 16 vCPUs (AMD EPYC), summing to 2.9 min.", "BoltzTraP2, band interpolation and Boltzmann transport, 4 runs (16 atoms, 8 bands): from 2 s (50 irreducible k-points) to 4 s (720 irreducible k-points) on 4 vCPUs (Intel Xeon), summing to 11 s.", "Together these used 47 vCPU-minutes."]}}